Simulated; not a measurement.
{"formula": "EuNp(PO4)2", "space_group": "P-1", "property": "Mössbauer parameters", "of": {"nucleus": "151Eu"}, "method": {"name": "r²SCAN", "program": "dft", "known_error": "In our tests its isomer shifts missed 26 measured ones by 1.3 mm/s on average, of a range of 14."}, "notes": ["The parameters are for atoms at rest. Velocities are for the γ ray of 21.54 keV. They are calculated without the U, on the structure and in the magnetic order that r²SCAN+U gave. The coupling is eQVzz, for the ground level's tabulated quadrupole moment Q of +903 mb (Stone, IAEA, INDC(NDS)-0833, 2021).", "The isomer shift is against EuF₃, from the density at the nucleus by a straight line that is fitted to the measured shifts of 26 sites. It spreads the shifts of Eu(II) about half as widely again as they are measured. For Eu(III) it has held only in oxides and a fluoride. Beside Cl and Br, r²SCAN left that ion partly divalent, and its shift 4 mm/s too low. We haven't compared this nucleus's calculated couplings with measured ones.", "Spin–orbit coupling is left out, which can move the gradients at and beside Eu and Np. In our tests it moved some heavy elements' by next to nothing, and Bi's in Bi₂Se₃ by over half.", "The gradients are those of the magnetic state, whose order, uneven filling of the orbitals or slight distortion can give a site a gradient or an asymmetry that the structure's symmetry forbids.", "In a metal, Eu that is really trivalent or of intermediate valence can come out too nearly divalent, with a shift that is several mm/s too low.", "The remaining notes are on the crystal's structure and ground state.", "r²SCAN can make the volume of a compound of divalent Eu 5% too small. It also binds trivalent Eu too weakly, by about 0.6 eV for each Eu atom beyond its usual error, in our test against measurement.", "The ground state's moments on neptunium are the spins alone, without the orbital moments that spin–orbit coupling brings. The real moments on neptunium, and their order, may be quite different, or they may vanish.", "r²SCAN+U can choose the wrong magnetic order, or give one to a crystal that really has none."], "caution": "The crystal's structure or ground state is in some doubt; see the notes after the results.", "values": {"sites": {"Eu": {"isomer_shift_mm_per_s": -5.8, "quadrupole_coupling_mm_per_s": null}}}, "structure": {"cell": {"a": 6.41, "b": 6.744, "c": 6.966, "alpha": 89.46, "beta": 89.66, "gamma": 76.27}, "sites": [["Eu", "2i", 0.0961, 0.2147, 0.1559], ["Np", "2i", 0.3947, 0.2806, 0.6656], ["P", "2i", 0.1149, 0.6953, 0.3404], ["P", "2i", 0.3895, 0.8034, 0.8335], ["O", "2i", 0.0003, 0.6131, 0.1747], ["O", "2i", 0.0592, 0.2417, 0.5046], ["O", "2i", 0.1961, 0.9774, 0.8848], ["O", "2i", 0.2208, 0.868, 0.2806], ["O", "2i", 0.296, 0.62, 0.7913], ["O", "2i", 0.3103, 0.5281, 0.4068], ["O", "2i", 0.4399, 0.2463, 0.007], ["O", "2i", 0.4973, 0.1218, 0.341]], "relaxed_in": "r²SCAN+U (U = 1 eV on Np)", "starting_structure": "a guess, made by putting other elements into another crystal's structure, and relaxing or resizing it with learned potentials"}, "ground_state": {"method": "r²SCAN+U", "program": "dft", "energy_above_hull_meV_per_atom": 0, "magnetic_order": "ferromagnetic", "kind_of_order_is_decided_in_this_method": false}, "notes_on_the_results": {"notes": ["At Eu the calculation gives a quadrupole coupling eQVzz of +12.73 mm/s, from Vzz = +10.1 at 84° to its shortest bond (to O) and η = 0.65, with Vzz in 10²¹ V/m².", "No quadrupole coupling is given as a value, since the f shell isn't half full, and this calculation can't be relied on for which of its orbitals are filled.", "No hyperfine field is given, since in our tests at Eu and Gd its contact part was 3 to 8 times the whole measured field.", "The remaining notes are on the crystal's structure and ground state.", "Its Eu has a moment of about 6 μB, which marks it as trivalent, or nearly so. The real trivalent ion has no moment in its ground state, since its orbital moment, which is left out here, cancels its spin. r²SCAN+U also puts its one empty majority-spin 4f level at or just above the Fermi level, which closes any real gap or makes it far too narrow.", "The magnetic order is undecided, since the lowest states are too close to rank with confidence.", "The electrons with a U may settle in several states, and this is the lowest that a search found in this cell.", "The ground state's Fermi level lies less than 0.1 eV above a gap of about 0.4 eV, with 2 electrons between them for every 24 atoms, and less than 0.1 eV below a gap of about 1.9 eV, with 2 holes between them for every 24 atoms. r²SCAN puts europium's filled 4f states too high, which often closes a gap, and then makes its magnetic order unreliable. In that functional the crystal's electrons nearly fill whole bands, so the real one may well be a semiconductor."]}, "run_times": {"this_property": ["r²SCAN single point (24 atoms, 36 k-points, spin-polarised): 4.1 min on 16 vCPUs (AMD EPYC).", "r²SCAN single point (24 atoms, 300 k-points, spin-polarised): 35 min on 32 vCPUs (Intel Xeon).", "r²SCAN single point, with its SCF unconverged (24 atoms, 300 k-points, spin-polarised): 23 min on 16 vCPUs (Intel Xeon).", "r²SCAN single point with electric field gradients, with its SCF unconverged, 5 runs (24 atoms, spin-polarised): from 12 min (300 k-points) to 62 min (672 k-points) on 16 vCPUs (Intel Xeon), summing to 2.8 h.", "r²SCAN single point with electric field gradients, 4 runs (24 atoms, spin-polarised): from 22 min (300 k-points) to 2.0 h (672 k-points) on 32 vCPUs (Intel Xeon), summing to 3.7 h.", "Together these used 190 vCPU-hours."]}}